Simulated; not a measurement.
{"formula": "Tl5Ag3(P2S6)2", "space_group": "C2/c", "property": "Bader charges", "method": {"name": "r²SCAN+rVV10, with Bader's analysis of the density", "program": "our DFT code", "known_error": "In our tests on over 100 crystals, our DFT code's and VASP's mean charges of an element differed by 0.01 e in the median, and by about 0.3 e at most, in perchlorates, where our DFT code's match a calculation with all the electrons."}, "notes": ["Sites are numbered by element in the order of the structure's list, and are given only where an element's atoms differ by 0.05 e or more.", "A Bader charge is not an oxidation state: in a salt it's usually smaller, and in an alloy it also counts how the atoms share the space.", "Our own script averages the atoms' charges, and gives any maximum of the density on a bond between two like atoms of a non-metal or metalloid to those atoms.", "The values leave out spin–orbit coupling.", "The remaining notes are on the crystal's structure and ground state.", "r²SCAN+rVV10 puts Cu's and Ag's filled d levels too high, so such a compound's gap is typically 0.6 to 1.1 eV too narrow, and can close.", "With spin–orbit coupling a gap in r²SCAN+rVV10 is usually too narrow, so it needn't be nearer the real one than the gap without."], "caution": "The crystal's structure or ground state is in some doubt; see the notes after the results.", "values": {"mean_charges_e": {"Tl": 0.66, "Ag": 0.4, "P": 1.32, "S": -0.82}, "charges_of_unlike_sites_e": {"S1": -0.81, "S2": -0.79, "S3": -0.8, "S4": -0.83, "S5": -0.83, "S6": -0.85}, "mean_basin_volumes_Å3": {"Tl": 29.7, "Ag": 20.4, "P": 11.0, "S": 26.6}}, "structure": {"cell": {"a": 25.682, "b": 7.37, "c": 12.884, "beta": 109.79}, "sites": [["Tl", "4e", 0, 0.0029, 0.25], ["Tl", "8f", 0.1579, 0.1053, 0.6157], ["Tl", "8f", 0.1601, 0.3714, 0.2689], ["Ag", "4e", 0, 0.5199, 0.25], ["Ag", "8f", 0.117, 0.344, 0.9624], ["P", "8f", 0.015, 0.352, 0.5074], ["P", "8f", 0.2393, 0.1584, 0.9244], ["S", "8f", 0.0526, 0.1906, 0.0458], ["S", "8f", 0.063, 0.3176, 0.668], ["S", "8f", 0.0628, 0.3282, 0.4096], ["S", "8f", 0.1604, 0.0689, 0.8887], ["S", "8f", 0.2042, 0.4563, 0.5305], ["S", "8f", 0.2464, 0.3183, 0.8013]], "relaxed_in": "r²SCAN+rVV10", "starting_structure": "a calculated one from the Materials Project"}, "ground_state": {"method": "r²SCAN+rVV10", "program": "our DFT code", "energy_above_hull_meV_per_atom": 0, "magnetic_order": "none"}, "notes_on_the_results": {"notes": ["The remaining notes are on the crystal's structure and ground state.", "The ground state's band edges weren't searched for again with spin–orbit coupling, so its gap with that may be too wide."]}, "run_times": {"this_property": ["Our DFT code, r²SCAN+rVV10 single point with Bader charges (48 atoms, 36 k-points): 49 s on 16 vCPUs (AMD EPYC)."]}}